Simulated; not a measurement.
{"formula": "MgPd4Zn8", "space_group": "I4/mmm", "property": "relaxed structure and formation energy", "method": {"name": "r²SCAN", "program": "dft", "known_error": "On alloys and other crystals with few anions or none in our tests, it missed measured formation enthalpies by 0.05 eV per atom and volumes by 1.5% on average. Its competing phases and elements may have used any of our builds. Put on one zero, their energies agreed within 0.13 meV per atom in nine of ten, but about one magnetic run in fifty ended in another state."}, "notes": ["A learned potential took the relaxation's first steps, and DFT finished it. No distortion of lower symmetry was looked for, except any that an order of spins or orbitals brings, so the crystal may be unstable against one.", "The hull is built from a list of measured and predicted phases of these elements, in the same method. Most of those were relaxed by a learned potential and then loosely by DFT, which in a few left the potential's cell as it was.", "In our tests the cohesive energies of 22 transition metals missed by 0.4 eV per atom on average, and a compound carries its elements' errors in proportion.", "The states at the Fermi level are averaged over about 0.1 eV.", "A label such as Zn1 counts that element's sites, in the structure's order.", "The formation energy is relative to hcp Mg, fcc Pd (ferromagnetic in r²SCAN, unlike the real metal; the moments lower that metal by about 10 meV per Pd atom) and hcp Zn.", "Our list of phases has no other structure of this formula, so none was compared."], "structure": {"cell": {"a": 8.566, "c": 5.473}, "sites": [["Mg", "2a", 0, 0, 0], ["Pd", "8f", 0.25, 0.25, 0.25], ["Zn", "8i", 0.3376, 0, 0], ["Zn", "8j", 0.2792, 0.5, 0]], "relaxed_in": "r²SCAN", "before_relaxation": {"source": "a guess, made by putting other elements into a known structure and scaling its cell", "space_group": "I4/mmm", "cell": {"a": 8.758, "c": 5.277}, "sites": [["Mg", "2a", 0, 0, 0], ["Pd", "8f", 0.25, 0.25, 0.25], ["Zn", "8i", 0.3306, 0, 0], ["Zn", "8j", 0.2778, 0.5, 0]]}}, "values": {"formation_energy_eV_per_atom": -0.362, "energy_above_hull_meV_per_atom": 89, "cohesive_energy_eV_per_atom": 2.66, "band_gap_eV": 0.0, "states_at_fermi_level_per_eV_per_atom": 0.34, "unenhanced_sommerfeld_coefficient_mJ_per_K2_per_mol_of_atoms": 0.79, "density_g_per_cm3": 8.05, "volume_Å3_per_atom": 15.45, "magnetic_order": "none", "dimensions_of_bonding": 3, "is_polar": false, "nearest_neighbours_Å": {"Pd–Zn": 2.55, "Mg–Zn": 2.89}, "neighbours": {"Mg": "12 Zn (4 at 2.89 and 8 at 3.33 Å) and 8 Pd at 3.32 Å", "Pd": "8 Zn (4 at 2.55 and 4 at 2.65 Å), 2 Pd at 2.74 Å and 2 Mg at 3.32 Å [distorted icosahedron]", "Zn1": "4 Pd at 2.65 Å, 5 Zn (2 at 2.77, 1 at 2.78 and 2 at 2.91 Å) and 1 Mg at 2.89 Å", "Zn2": "4 Pd at 2.55 Å, 6 Zn (2 at 2.68, 2 at 2.77 and 2 at 2.91 Å) and 2 Mg at 3.33 Å"}, "lowest_mixture_of_other_formulas": [{"formula": "PdZn3", "space_group": "I4/mmm", "share_of_atoms": 0.462, "formation_energy_eV_per_atom": -0.376, "structure_is_from": "the Materials Project"}, {"formula": "PdZn", "space_group": "P4/mmm", "share_of_atoms": 0.308, "formation_energy_eV_per_atom": -0.596, "structure_is_from": "the Materials Project"}, {"formula": "Mg2PdZn3", "space_group": "R-3m", "share_of_atoms": 0.231, "formation_energy_eV_per_atom": -0.409, "structure_is_from": "Alexandria"}], "energy_above_that_mixture_meV_per_atom": 89}, "notes_on_the_results": {"notes": ["No lower state came from starting with parallel spins."]}, "run_times": {"relaxation_and_ground_state": ["The learned potential PET-MAD, first guess at the structure, which DFT may not use (13 atoms): 8 s on 4 vCPUs (AMD EPYC).", "r²SCAN single point, 5 runs (13 atoms): from 16 s (160 k-points, light settings) to 39 s (500 k-points) on 4 vCPUs (Intel Xeon), summing to 2.2 min.", "r²SCAN relaxation, 2 runs (13 atoms, 5 steps): 16 s (500 k-points) and 17 s (180 k-points) on 16 vCPUs (Intel Xeon).", "r²SCAN single point with band energies (13 atoms, 256 k-points, bands at 139 k-points): 18 s on 16 vCPUs (Intel Xeon).", "Together these used 23 vCPU-minutes."]}}